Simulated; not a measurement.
{"formula": "CdPtGeO5", "space_group": "C2/c", "property": "point defect", "of": {"defect": "F on O's site", "site": ["O", "4e", 0, 0.0933, 0.25]}, "method": {"name": "r²SCAN supercell at one k-point, searched from several starting structures in PBEsol, corrected for its size, and set against HSE06's band edges", "program": "VASP 6.6.1, with our DFT code for the band edges and the permittivity, and pydefect 0.10.1 for the correction"}, "notes": ["The remaining notes are on the crystal's structure and ground state.", "The gap of an oxide of Zn, Cd, In or tetravalent Sn in r²SCAN is often half the real one."], "caution": "Some of these results are doubtful; see the notes after them.", "values": {"host_band_gap_eV": 2.36, "stable_charges": [1, 0, -1], "transition_levels": [{"charges": "+1/0", "above_valence_band_eV": 1.75, "below_conduction_band_eV": 0.61, "kind": "electron localised at the defect"}, {"charges": "0/-1", "above_valence_band_eV": 1.83, "below_conduction_band_eV": 0.53}], "formation_energy_with_fermi_level_at_valence_band_top_eV": {"+1": 0.4, "0": 2.15, "-1": 3.98}, "formation_energy_with_fermi_level_in_mid_gap_eV": 1.58, "growth_for_these_energies": {"chemical_potentials_from_elements_at_0_K_eV": {"F": -2.54, "O": -0.39}, "in_equilibrium_with": ["the phases into which the crystal would decompose, in its place", "solid GeO₂ from the Materials Project", "solid Cd₂Ge₃O₈ from Alexandria", "solid Cd₂Pt₃O₈ (structure by analogy)", "solid CdF₂ from the Materials Project", "solid CdPt₃O₆ from the Materials Project"]}, "unpaired_electrons": {"+1": 0, "0": 1, "-1": 0}, "capture_of_a_carrier": {"charge_before": 0, "captures": "hole", "zero_phonon_line_eV": 1.75, "relaxation_energy_eV": 0.6, "mean_phonon_energy_meV": 59, "huang_rhys_factor": 10.3, "classical_barrier_to_nonradiative_capture_eV": 0.55, "emission_peak_if_radiative_eV": 1.15, "emission_width_at_300_K_eV": 0.49}}, "structure": {"cell": {"a": 6.69, "b": 8.858, "c": 7.206, "beta": 114.86}, "sites": [["Cd", "4e", 0, 0.3355, 0.25], ["Pt", "4a", 0, 0, 0], ["Ge", "4e", 0, 0.6848, 0.25], ["O", "4e", 0, 0.0933, 0.25], ["O", "8f", 0.1149, 0.2054, 0.6159], ["O", "8f", 0.1835, 0.4458, 0.9252]], "relaxed_in": "r²SCAN", "starting_structure": "a calculated one from the Alexandria database"}, "ground_state": {"method": "r²SCAN", "program": "our DFT code", "energy_above_hull_meV_per_atom": 38, "magnetic_order": "none"}, "notes_on_the_results": {"notes": ["Charges from +1 to −1 were calculated, in a supercell of 80 atoms whose images lie 10.1 Å apart. There, at one mean-value k-point, away from Γ, VASP relaxed 14 defect structures with PBEsol, and then, with r²SCAN, the best at each charge that the defect held. A relaxation stops, often at its first step in the second functional, once it is predicted to gain under 4 meV more in the first or 8 meV in the second, and that gain is counted. One that runs out of steps may have up to 50 meV left. The size correction (after Kumagai and Oba) uses a static permittivity of 9.5 to 16.1 by axis. Of three sites it is on the one that is lowest at a charge of +1, by 0.62 and 0.71 eV in PBEsol. Its other charges were started only there, and on another site its levels may differ.", "Aligned by the mean electrostatic potential, HSE06's valence-band top lies 0.92 eV below r²SCAN's, and its conduction-band bottom 0.48 eV above r²SCAN's, whose gap is 0.97 eV with the supercell's settings. These values leave out spin–orbit coupling, which widens the ground state's gap by 0.07 eV. Unless it is said below, a deep level stays put while those edges move, so its depth changes by that edge's shift.", "At the level (+1/0) the electron is localised on a single Pt (one with 1 F and 5 O neighbours). Its energy is taken from the orbital that it fills, in the distorted cell with that orbital empty, since r²SCAN would spread it out, and moves with the conduction-band bottom from r²SCAN to HSE06.", "At a charge of +1, it has 2 Pt at 2.05 Å and 1 Cd at 2.29 Å, where O had 2 Pt at 1.98 Å and 1 Cd at 2.15 Å. At a charge of −1, it has 1 Pt at 1.98 Å and 1 Cd at 2.18 Å, where O had 2 Pt at 1.98 Å and 1 Cd at 2.15 Å (of which 1 Pt is now 2.50 Å away), and lies 0.6 Å off the site, and one O atom has moved 1.2 Å away from the defect's site. At a charge of 0 the defect has the localised electron. 49% of its orbital is on one Pt, with 17% on one O nearby. The Pt's 5 bonds to O, of 1.93 to 2.02 Å, lengthen by between 0.00 and 0.13 Å, and its bond to F, of 2.06 Å, lengthens by 0.15 Å.", "By these energies the crystal can't form from O₂ at 1000 K and 1 bar (−1.10 eV for O), so, of the growths that its competing phases allow, the one that needs the least of that gas is taken, whether or not it is the best. These energies put the crystal 38 meV per atom above its competing phases of other formulas, so it is taken as level with them, which narrows the chemical potentials' range or fixes them.", "At a charge of 0 the defect can capture a hole from the valence-band top, which frees 1.75 eV. The atoms then move, by 2.2 amu^½ Å in mass-weighted distance, and give 0.60 eV to phonons, so the emission peaks at 1.15 eV. Of that relaxation, 0.16 eV is the correction for the cell's size, mostly for the ions' polarisation beyond it. The motion and its forces are only those within the cell. By the forces that set off that motion, the phonons' mean energy is 59 meV, and so the Huang–Rhys factor is 10. That makes the band 0.44 eV wide at half its height in the cold, and 0.49 eV at 300 K. The two states' parabolas cross 0.55 eV up, which is the classical barrier to capture without light. Any error in HSE06's gap passes into these energies. Stiff modes rule the phonons' mean energy, so the Huang–Rhys factor is a lower bound. In our tests in GaN, this method's emission peaks were 0.15 to 0.9 eV too low.", "By this method an electron also traps itself in the perfect crystal, by 0.24 eV, so no more than the rest of its depth binds it to the defect.", "The charge 0 is stable by only 0.04 eV, which is within this method's error, so it may not be stable at all. Only the nearest neighbours are listed, so longer bonds may be left out."], "on_the_method": {"known_error": "Twenty donors' levels were 0.15 eV from measured ones on average, but the seven deeper than 0.1 eV were 0.4 off and the worst 1.4; formation energies were 0.5 eV off for Schottky and Frenkel pairs, nearly all in halides, and a like calculation of neutral oxygen vacancies was 0.8 eV off."}}, "run_times": {"this_property": ["Our DFT code, r²SCAN single point (16 atoms, 48 k-points): 11 s on 4 vCPUs (Intel Xeon).", "Our DFT code, HSE06 single point with band energies (16 atoms, 84 k-points, bands at 4 k-points): 83 s on 16 vCPUs (AMD EPYC).", "Our DFT code, r²SCAN single point with band energies (16 atoms, 120 k-points, bands at 4 k-points): 18 s on 4 vCPUs (Intel Xeon).", "Our DFT code, r²SCAN DFPT Γ-point phonons, permittivity and Born charges with their ground state (16 atoms, 144 k-points, further k-points of its own for the field's response): 2.0 min on 16 vCPUs (AMD EPYC).", "pydefect, finite-size charge corrections, 19 runs: 2 to 3 s each on 4 vCPUs (Intel Xeon), summing to 41 s.", "Its runs, timed or not, include those on the perfect crystal, and any on an element, but not those behind its hull of competing phases."]}}